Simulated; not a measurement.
{"formula": "CuPdS2", "space_group": "Pmna", "property": "electric field gradients and quadrupole couplings", "method": {"name": "r²SCAN", "program": "dft", "known_error": "In our tests on 74 crystals, 83 quadrupole couplings of various elements lay typically 10% from the measured ones, and within 25% four times in five, though small ones can be far off."}, "notes": ["The gradients are for atoms at rest. Vzz is the tensor's principal value of largest size. A coupling is the size of eQVzz/h, for the isotope's tabulated quadrupole moment Q (Stone, IAEA, INDC(NDS)-0833, 2021)."], "caution": "Some of these results are doubtful; see the notes after them.", "structure": {"cell": {"a": 6.075, "b": 4.818, "c": 5.016}, "sites": [["Cu", "2a", 0, 0, 0], ["Pd", "2c", 0.5, 0.5, 0], ["S", "4g", 0.25, 0.2417, 0.25]], "relaxed_in": "r²SCAN", "starting_structure": "a calculated one, made by putting other elements into a structure from the Materials Project or the Crystallography Open Database and relaxing it with the learned potential PET-OMat"}, "values": {"sites": {"Cu": {"Vzz_1e21_V_per_m2": 2.51, "asymmetry": 0.19, "Vzz_axis": "at 82° to its shortest bond (to S)", "isotope": "63Cu", "quadrupole_coupling_size_MHz": 13.3, "highest_NQR_line_MHz": 6.71}, "Pd": {"Vzz_1e21_V_per_m2": null}, "S": {"Vzz_1e21_V_per_m2": 4.74, "asymmetry": 0.26, "isotope": "33S", "quadrupole_coupling_size_MHz": 7.95, "highest_NQR_line_MHz": 4.02}}}, "ground_state": {"method": "r²SCAN", "program": "dft", "energy_above_hull_meV_per_atom": 35, "magnetic_order": "none"}, "notes_on_the_results": {"notes": ["In 10²¹ V/m², Vzz comes out as +1.16 (asymmetry 0.76) at Pd. That isn't given as a value, since it's what is left of large parts that cancel, on which our codes have disagreed.", "By Löwdin's projections, Cu's d orbitals hold 9.61 electrons, and dxy + dx²−y² − (dxz + dyz)/2 − dz² is −0.25, with z along the axis of Vzz. These counts move charge from anions to cations, so they compare only between sites with like neighbours, and to about 0.03 electron. A positive imbalance makes Vzz more positive, but uneven p orbitals, which aren't counted, often outweigh it.", "At S, a coarser mesh of k-points may change the gradient by up to a quarter, or by 0.04 × 10²¹ V/m² where it is small."]}, "run_times": {"this_property": ["r²SCAN single point with electric field gradients, 2 runs (8 atoms): 11 s (1,260 k-points) and 20 s (2,640 k-points) on 16 vCPUs (AMD EPYC).", "r²SCAN single point (8 atoms, 588 k-points): 24 s on 4 vCPUs (AMD EPYC).", "Together these used 9.9 vCPU-minutes."]}}